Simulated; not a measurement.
{"formula": "Li2AgAuI4", "space_group": "I-42m", "property": "Bader charges", "method": {"name": "r²SCAN+rVV10, with Bader's analysis of the density", "program": "our DFT code", "known_error": "In our tests on over 100 crystals, our DFT code's and VASP's mean charges of an element differed by 0.01 e in the median, and by about 0.3 e at most, in perchlorates, where our DFT code's match a calculation with all the electrons."}, "notes": ["A Bader charge is not an oxidation state: in a salt it's usually smaller, and in an alloy it also counts how the atoms share the space.", "Our own script averages the atoms' charges, and gives any maximum of the density on a bond between two like atoms of a non-metal or metalloid to those atoms.", "The values leave out spin–orbit coupling.", "The remaining notes are on the crystal's structure and ground state.", "r²SCAN+rVV10 puts Cu's and Ag's filled d levels too high, so such a compound's gap is typically 1 to 2 eV too narrow, and can close.", "With spin–orbit coupling a gap in r²SCAN+rVV10 is usually too narrow, so it needn't be nearer the real one than the gap without."], "values": {"mean_charges_e": {"Li": 0.89, "Ag": 0.33, "Au": 0.03, "I": -0.54}, "mean_basin_volumes_Å3": {"Li": 4.1, "Ag": 25.5, "Au": 29.9, "I": 49.5}}, "structure": {"cell": {"a": 6.472, "c": 12.496}, "sites": [["Li", "4d", 0, 0.5, 0.25], ["Ag", "2a", 0, 0, 0], ["Au", "2b", 0, 0, 0.5], ["I", "8i", 0.2478, 0.2478, 0.3699]], "relaxed_in": "r²SCAN+rVV10", "starting_structure": "a calculated one from the Alexandria database"}, "ground_state": {"method": "r²SCAN+rVV10", "program": "our DFT code", "energy_above_hull_meV_per_atom": 71, "magnetic_order": "none"}, "run_times": {"this_property": ["Our DFT code, r²SCAN+rVV10 single point with Bader charges (8 atoms, 147 k-points): 42 s on 4 vCPUs (Intel Xeon)."]}}